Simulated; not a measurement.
{"molecule": "WCpH2", "what": "How (cyclopentadienyl)dihydridotungsten ionises, takes up an electron and breaks into ions, in the gas", "formula": "C5H7W", "ligands": {"Cp": "cyclopentadienyl"}, "about": "Each species is calculated as one molecule in vacuum, in its lowest form found. Molecules are chosen to fill series, and some have never been made.", "series": ["The ions of MCpH2, in the gas", "The ions of WH2X, in the gas", "The ions of WCpₙH2, in the gas", "The ions of WCp₃₋ₙHₙ, in the gas", "The ions of WCpHₙ, in the gas", "Ions by the loss of Cp from MCpH2, in the gas", "Ions by the loss of X from WH2X, in the gas", "Ions by the loss of Cp from WCpHₙ, in the gas", "Ions by the loss of H from MCpH2, in the gas", "Ions by the loss of H from WH2X, in the gas", "Ions by the loss of H from WCpₙH2, in the gas", "Ions by the loss of H from WCp₃₋ₙHₙ, in the gas"], "method": {"program": "PySCF 2.15.1, with density fitting. Our own code converges most of its orbitals, by direct minimisation, moves the atoms, and does some of its sums in a faster order.", "structures": "Relaxed in ωB97X-D3(BJ) and def2-TZVP (def2-SVP on C and H past 12 atoms), with core potentials beyond Kr, and with diffuse s and p functions for an anion. Differences of its forces gave the harmonic vibrations. Hirshfeld's charges and spins rest on spherical, spin-restricted Hartree–Fock atoms in their ground configurations, with fractional fillings.", "search": "A neutral's shapes, conformers and spins were searched with the learned potential OrbMol-v2, and then with DFT. Each ion was relaxed in its likely spins, first in def2-SVP, from the neutral's structure, from forms that the potential proposed and, with up to 8 atoms, from stretched and bent ones. It's the lowest form that any start reached, even if its bonds changed. Other isomers weren't searched for, and may lie lower.", "energies": "Differences of single points on those structures, with all electrons and scalar relativity (X2C), in x2c-TZVPPall with diffuse s, p and d functions (on H, x2c-TZVPall with a diffuse s). Each electronic state is the lowest found in ωB97X-D3(BJ), and the other methods start from it. Open shells are unrestricted, and so is a singlet where that was found to lower it. The main method is ωB97M-V, whose VV10 term is added after convergence, and B2GP-PLYP is a double hybrid. Each species has the spin that is lowest in ωB97M-V, unless all three other functionals put another lower. PBE0, and r²SCAN more so, tend to spread a hole or an extra electron too widely, which makes such ions too stable. An anion counts only if it holds its electron, in ωB97M-V and at its own structure, since the energy of one that doesn't depends on the basis.", "CCSD(T)": "On BHandHLYP's determinant of the same state, in x2c-QZVPPall with diffuse s to f functions (on H, x2c-TZVPPall with diffuse s and p). The empty orbitals are cut to the natural ones with fillings over about 10⁻⁴, and MP2 adds the rest. The valence is correlated, with the outer core of groups 1 to 12 and the filled d shell of groups 13 and 14. It isn't extrapolated to a complete basis.", "shared_terms": "Every method's value includes the same spin–orbit shift, from two-component X2C with Boettger's screening, in a split-valence basis, with 30% exact and 70% non-collinear Slater exchange, whose spin part is scaled where a transition metal's spin would otherwise change. In tests that scaling itself lowered a state by up to 0.14 eV (2% of an ionisation energy), and which states had it isn't recorded. The shift can also miss much of a degenerate level's lowering, which matters most in small radicals of heavy metals. Adiabatic values and thresholds are for 0 K, with the same unscaled zero-point energies. Vertical ones have none. An affinity is positive where the anion lies below the neutral.", "neutrals_whose_search_was_refined_in_PBE0-D3(BJ)_in_dft": ["WCpH2", "Cp"]}, "checks_against_measurements": ["On 24 measured vertical ionisation energies of transition metals' compounds (d⁰ and d¹⁰ halides and oxides, metallocenes and two carbonyls), ωB97M-V is off by a mean of 0.22 eV (2.3%), which passes the limit of 5% that was set beforehand, as do its trends. It had no case like this one, so this counts as unchecked.", "On 23 measured adiabatic ionisation energies of transition metals' compounds (small oxides, carbonyls, Cp compounds and three monofluorides), ωB97M-V is off by a mean of 0.22 eV (2.9%), which passes the limit of 5% that was set beforehand, as do its trends. It had no case like this one, so this counts as unchecked.", "On 36 measured adiabatic electron affinities of transition metals' compounds (mostly oxides and carbonyls, with only two halides), ωB97M-V is off by a mean of 0.20 eV (9.8%), which passes the limit of 12% that was set beforehand, as do its trends. It had no case like this one, so this counts as unchecked.", "On 14 measured vertical detachment energies (two thirds of them of metal halides' closed-shell anions), ωB97M-V is off by a mean of 0.13 eV (2.7%), but that is too few to judge. It gave no value for 1 more. Its mean signed error is -2.0%, and its largest is 0.22 eV. Its differences between related molecules are 17% off, and 5 of the 5 that are clearly not zero have the right sign. The other methods' mean errors are PBE0-D3(BJ) 11.1% on 14, r²SCAN-D4 15.0% on 14, B2GP-PLYP-D3(BJ) 5.4% on 14, CCSD(T) 1.2% on 14.", "On 16 measured thresholds of dissociative ionisation (of halomethanes, three hydrides and three carbonyls), ωB97M-V is off by a mean of 0.25 eV (2.1%), which passes the limit of 3% that was set beforehand, as do its trends. It had no case like this one, so this counts as unchecked.", "Vertical affinities and the other thresholds have no check of their own."], "check_of_the_search": "120 of these molecules, of up to 25 atoms, were drawn at random and calculated again from other starts, with twice the search. Of 63 main-group ones, 59 kept their ionisation energies and adiabatic affinity within 0.05 eV (about 0.5% of an ionisation energy), and in 1 a value changed by over 0.2 eV or only one search found the ion. Of 57 with a transition metal, 54 kept their ionisation energies and adiabatic affinity within 0.05 eV (about 0.5% of an ionisation energy), and in none a value changed by over 0.2 eV or only one search found the ion.", "check_in_a_second_code": "Psi4 1.11 repeated ωB97M-V's single points for 56 small molecules drawn at random, from its own first guess and with no search for the electronic state. Of 99 adiabatic ionisation energies and affinities, 88 agree within 0.02 eV (about 0.2% of an ionisation energy, or 1% of an affinity), and 9 differ by over 0.1 eV. In 8 of those Psi4's total energies are the higher, as they would be if it stopped in a higher state. The median difference is 0.3 meV. ", "doubts": ["Some of these results are doubtful; see the notes after them."], "ionisation": {"vertical_ionisation_energy": {"eV": {"ωB97M-V": 7.41, "PBE0-D3(BJ)": 7.41, "r²SCAN-D4": 7.4, "B2GP-PLYP-D3(BJ)": 7.35, "CCSD(T)": 7.45}, "agreement": "They agree on its sign, and span 0.10 eV (1% of ωB97M-V's).", "of_which_eV": {"spin–orbit": -0.01}}, "adiabatic_ionisation_energy": {"eV": {"ωB97M-V": 6.87, "PBE0-D3(BJ)": 6.75, "r²SCAN-D4": 6.73, "B2GP-PLYP-D3(BJ)": 6.69, "CCSD(T)": 6.79}, "agreement": "They agree on its sign, and span 0.18 eV (3% of ωB97M-V's).", "of_which_eV": {"zero-point": 0.13, "spin–orbit": 0.0}}, "the_ion's_relaxation_from_the_neutral's_structure_in_ωB97M-V_eV": -0.69, "the_orbital_that_is_emptied_in_ωB97M-V": {"percent_on": {"W 5d": 81, "C 2p": 7, "H 1s": 7}, "rms_radius_Å": 1.5, "without_that_electron_it_is_a": "triplet"}}, "attachment": {"vertical_electron_affinity": {"eV": {"ωB97M-V": 0.82, "PBE0-D3(BJ)": 0.77, "r²SCAN-D4": 0.83, "B2GP-PLYP-D3(BJ)": 0.93, "CCSD(T)": 0.95}, "agreement": "They agree on its sign, and span 0.18 eV (22% of ωB97M-V's).", "of_which_eV": {"spin–orbit": 0.13}}, "adiabatic_electron_affinity": {"eV": {"ωB97M-V": 0.81, "PBE0-D3(BJ)": 0.79, "r²SCAN-D4": 0.85, "B2GP-PLYP-D3(BJ)": 0.93, "CCSD(T)": 0.96}, "agreement": "They agree on its sign, and span 0.17 eV (21% of ωB97M-V's).", "of_which_eV": {"zero-point": 0.0, "spin–orbit": 0.06}}, "anion's_vertical_detachment_energy": {"eV": {"ωB97M-V": 1.06, "PBE0-D3(BJ)": 1.01, "r²SCAN-D4": 1.07, "B2GP-PLYP-D3(BJ)": 1.17, "CCSD(T)": 1.19}, "agreement": "They agree on its sign, and span 0.18 eV (17% of ωB97M-V's).", "of_which_eV": {"spin–orbit": 0.05}}, "the_ion's_relaxation_from_the_neutral's_structure_in_ωB97M-V_eV": -0.06, "the_extra_electron's_orbital_in_the_relaxed_anion_in_ωB97M-V": {"percent_on": {"W 5d": 67, "C 2p": 18, "W 6s": 11}, "rms_radius_Å": 1.8, "without_that_electron_it_is_a": "quartet"}}, "breaking": {"a_threshold_is": "The least energy that an electron has to bring, for two parts at rest in their lowest forms. An ion can appear later than that, since no barrier or rate of breaking is calculated, and attachment happens only at the molecule's resonances, which aren't calculated either. A negative threshold means that the step gives out energy. To break a bond into neutrals or an ion pair, an electron usually has to excite the molecule first, which can take several eV more than the energy given. Only the breaks that are listed were calculated, and another, such as one within a ligand or the loss of H2 or HX, may need less.", "breaks": [{"parts": [{"species": "WH2", "name": "tungsten dihydride", "spins": {"WH2": "quintet", "WH2⁺": "sextet", "WH2⁻": "sextet"}, "in_ωB97M-V_eV": {"adiabatic ionisation energy, to WH2⁺ (rearranged)": 8.31, "adiabatic electron affinity": 0.74}, "notes": ["WH2⁺ has 1 new H–H contact at a bonding distance (0.80 Å).", "In the search's def2-SVP, the lowest form with the neutral's bonds is a quartet 0.1 eV higher, which may not be a minimum."]}, {"species": "Cp", "name": "cyclopentadienyl radical", "spins": {"Cp": "doublet", "Cp⁺": "triplet", "Cp⁻": "singlet"}, "in_ωB97M-V_eV": {"adiabatic ionisation energy": 8.32, "adiabatic electron affinity": 1.78}}], "thresholds": [{"bond dissociation energy at 0 K": "WCpH2 → WH2 + Cp", "eV": {"ωB97M-V": 4.33, "PBE0-D3(BJ)": 4.17, "r²SCAN-D4": 4.02, "B2GP-PLYP-D3(BJ)": 4.48, "CCSD(T)": 4.3}, "agreement": "They agree on its sign, and span 0.46 eV (11% of ωB97M-V's).", "of_which_eV": {"zero-point": -0.19, "spin–orbit": 0.07}}, {"dissociative ionisation": "e⁻ + WCpH2 → WH2⁺ (rearranged) + Cp + 2 e⁻", "eV": {"ωB97M-V": 12.64, "PBE0-D3(BJ)": 12.5, "r²SCAN-D4": 12.44, "B2GP-PLYP-D3(BJ)": 12.74, "CCSD(T)": 12.49}, "agreement": "They agree on its sign, and span 0.30 eV (2% of ωB97M-V's).", "of_which_eV": {"zero-point": -0.09, "spin–orbit": 0.1}, "dissociation_energy_of_WCpH2⁺_into_these_in_ωB97M-V_eV": 5.77}, {"dissociative ionisation": "e⁻ + WCpH2 → WH2 + Cp⁺ + 2 e⁻", "eV": {"ωB97M-V": 12.65, "PBE0-D3(BJ)": 12.41, "r²SCAN-D4": 12.22, "B2GP-PLYP-D3(BJ)": 12.66, "CCSD(T)": 12.69}, "agreement": "They agree on its sign, and span 0.47 eV (4% of ωB97M-V's).", "of_which_eV": {"zero-point": -0.11, "spin–orbit": 0.07}, "dissociation_energy_of_WCpH2⁺_into_these_in_ωB97M-V_eV": 5.78}, {"dissociative attachment": "e⁻ + WCpH2 → WH2⁻ + Cp", "eV": {"ωB97M-V": 3.59, "PBE0-D3(BJ)": 3.42, "r²SCAN-D4": 3.3, "B2GP-PLYP-D3(BJ)": 3.84, "CCSD(T)": 3.49}, "agreement": "They agree on its sign, and span 0.54 eV (15% of ωB97M-V's).", "of_which_eV": {"zero-point": -0.27, "spin–orbit": 0.12}, "dissociation_energy_of_WCpH2⁻_into_these_in_ωB97M-V_eV": 4.41}, {"dissociative attachment": "e⁻ + WCpH2 → WH2 + Cp⁻", "eV": {"ωB97M-V": 2.55, "PBE0-D3(BJ)": 2.44, "r²SCAN-D4": 2.33, "B2GP-PLYP-D3(BJ)": 2.64, "CCSD(T)": 2.48}, "agreement": "They agree on its sign, and span 0.31 eV (12% of ωB97M-V's).", "of_which_eV": {"zero-point": -0.18, "spin–orbit": 0.07}, "dissociation_energy_of_WCpH2⁻_into_these_in_ωB97M-V_eV": 3.36}, {"ion pair": "e⁻ + WCpH2 → WH2⁺ (rearranged) + Cp⁻ + e⁻", "eV": {"ωB97M-V": 10.86, "PBE0-D3(BJ)": 10.77, "r²SCAN-D4": 10.76, "B2GP-PLYP-D3(BJ)": 10.9, "CCSD(T)": 10.68}, "agreement": "They agree on its sign, and span 0.22 eV (2% of ωB97M-V's).", "of_which_eV": {"zero-point": -0.09, "spin–orbit": 0.1}}]}, {"parts": [{"species": "WCpH", "name": "(cyclopentadienyl)hydridotungsten", "spins": {"WCpH": "triplet", "WCpH⁺": "quartet", "WCpH⁻": "doublet"}, "in_ωB97M-V_eV": {"adiabatic ionisation energy": 6.31, "adiabatic electron affinity": 0.77}}, {"species": "H", "name": "hydrogen atom", "spins": {"H": "doublet", "H⁺": "singlet", "H⁻": "singlet"}, "in_ωB97M-V_eV": {"adiabatic ionisation energy": 13.45, "adiabatic electron affinity": 0.76}}], "thresholds": [{"bond dissociation energy at 0 K": "WCpH2 → WCpH + H", "eV": {"ωB97M-V": 3.11, "PBE0-D3(BJ)": 2.94, "r²SCAN-D4": 3.0, "B2GP-PLYP-D3(BJ)": 2.85, "CCSD(T)": 2.96}, "agreement": "They agree on its sign, and span 0.26 eV (8% of ωB97M-V's).", "of_which_eV": {"zero-point": -0.19, "spin–orbit": -0.08}}, {"dissociative ionisation": "e⁻ + WCpH2 → WCpH⁺ + H + 2 e⁻", "eV": {"ωB97M-V": 9.42, "PBE0-D3(BJ)": 9.2, "r²SCAN-D4": 9.27, "B2GP-PLYP-D3(BJ)": 9.2, "CCSD(T)": 9.32}, "agreement": "They agree on its sign, and span 0.22 eV (2% of ωB97M-V's).", "of_which_eV": {"zero-point": -0.13, "spin–orbit": -0.02}, "dissociation_energy_of_WCpH2⁺_into_these_in_ωB97M-V_eV": 2.55}, {"dissociative ionisation": "e⁻ + WCpH2 → WCpH + H⁺ + 2 e⁻", "eV": {"ωB97M-V": 16.56, "PBE0-D3(BJ)": 16.57, "r²SCAN-D4": 16.6, "B2GP-PLYP-D3(BJ)": 16.43, "CCSD(T)": 16.56}, "agreement": "They agree on its sign, and span 0.17 eV (1% of ωB97M-V's).", "of_which_eV": {"zero-point": -0.19, "spin–orbit": -0.08}, "dissociation_energy_of_WCpH2⁺_into_these_in_ωB97M-V_eV": 9.7}, {"dissociative attachment": "e⁻ + WCpH2 → WCpH⁻ + H", "eV": {"ωB97M-V": 2.34, "PBE0-D3(BJ)": 2.25, "r²SCAN-D4": 2.26, "B2GP-PLYP-D3(BJ)": 1.94, "CCSD(T)": 1.98}, "agreement": "They agree on its sign, and span 0.40 eV (17% of ωB97M-V's).", "of_which_eV": {"zero-point": -0.23, "spin–orbit": -0.13}, "dissociation_energy_of_WCpH2⁻_into_these_in_ωB97M-V_eV": 3.15}, {"dissociative attachment": "e⁻ + WCpH2 → WCpH + H⁻", "eV": {"ωB97M-V": 2.35, "PBE0-D3(BJ)": 2.35, "r²SCAN-D4": 2.32, "B2GP-PLYP-D3(BJ)": 2.34, "CCSD(T)": 2.24}, "agreement": "They agree on its sign, and span 0.11 eV (5% of ωB97M-V's).", "of_which_eV": {"zero-point": -0.19, "spin–orbit": -0.08}, "dissociation_energy_of_WCpH2⁻_into_these_in_ωB97M-V_eV": 3.16}, {"ion pair": "e⁻ + WCpH2 → WCpH⁺ + H⁻ + e⁻", "eV": {"ωB97M-V": 8.66, "PBE0-D3(BJ)": 8.62, "r²SCAN-D4": 8.59, "B2GP-PLYP-D3(BJ)": 8.69, "CCSD(T)": 8.6}, "agreement": "They agree on its sign, and span 0.10 eV (1% of ωB97M-V's).", "of_which_eV": {"zero-point": -0.13, "spin–orbit": -0.02}}]}], "notes": ["In ωB97M-V the lowest dissociative ionisation here is e⁻ + WCpH2 → WCpH⁺ + H + 2 e⁻, at 9.42 eV. It's the lowest in the other methods too.", "In ωB97M-V the lowest dissociative attachment here is e⁻ + WCpH2 → WCpH⁻ + H, at 2.34 eV. It's the lowest in the other methods too."]}, "structures": [{"species": "WCpH2", "spin": "quartet", "⟨S²⟩_in_ωB97M-V": 3.77, "spins_relaxed": ["doublet", "quartet"], "electronic_energies_of_other_low_spins_over_this_one_eV": {"doublet": {"ωB97M-V": 0.11, "PBE0-D3(BJ)": 0.06, "r²SCAN-D4": 0.02, "B2GP-PLYP-D3(BJ)": -0.05}}, "in_ωB97X-D3(BJ)": {"parts": [{"part": "W", "count": 1, "Hirshfeld_charge_e": 0.27, "Hirshfeld_spin": 2.61}, {"part": "Cp", "count": 1, "distances_Å": {"W–C": [2.318, 2.318, 2.352, 2.353, 2.364]}, "Hirshfeld_charge_e": 0.07, "Hirshfeld_spin": 0.31}, {"part": "H", "count": 2, "distances_Å": {"W–H": 1.766}, "Hirshfeld_charge_e": -0.17, "Hirshfeld_spin": 0.04}], "angles_degrees": {"Cp–W–H": [131, 132], "H–W–H": [97]}, "zero_point_energy_eV": 2.605, "atoms_Å": "W 0.000 0.000 0.000; C -0.359 -0.505 2.233; C -1.635 -0.168 1.699; C -1.921 -1.110 0.672; C -0.870 -2.088 0.643; C 0.094 -1.715 1.608; H 0.166 0.036 3.021; H -2.251 0.684 1.985; H -2.812 -1.118 0.043; H -0.818 -2.950 -0.021; H 1.026 -2.236 1.824; H -0.187 1.688 -0.484; H 1.298 -0.391 -1.131"}}, {"species": "WCpH2⁺", "spin": "triplet", "⟨S²⟩_in_ωB97M-V": 2.01, "spins_relaxed": ["singlet", "triplet", "quintet"], "electronic_energies_of_other_low_spins_over_this_one_eV": {"singlet": {"ωB97M-V": 0.3, "PBE0-D3(BJ)": 0.32, "r²SCAN-D4": 0.24, "B2GP-PLYP-D3(BJ)": 0.28, "note": "This is a mixture of spins (⟨S²⟩ is 0.97 in ωB97M-V), so the pure singlet's gap may differ much. It's probably about twice as large."}}, "starts_relaxed": {"by the learned potential": 48, "by DFT": 6}, "in_ωB97X-D3(BJ)": {"parts": [{"part": "W", "count": 1, "Hirshfeld_charge_e": 0.65, "Hirshfeld_spin": 1.82}, {"part": "Cp", "count": 1, "distances_Å": {"W–C": [2.258, 2.259, 2.352, 2.353, 2.429]}, "Hirshfeld_charge_e": 0.48, "Hirshfeld_spin": 0.16}, {"part": "H", "count": 1, "distances_Å": {"W–H": 1.683}, "Hirshfeld_charge_e": -0.04, "Hirshfeld_spin": 0.01}, {"part": "H", "count": 1, "distances_Å": {"W–H": 1.764}, "Hirshfeld_charge_e": -0.1, "Hirshfeld_spin": 0.01}], "angles_degrees": {"Cp–W–H": [95, 159], "H–W–H": [106]}, "zero_point_energy_eV": 2.734, "atoms_Å": "W 0.000 0.000 0.000; C -0.518 -0.195 2.287; C -1.746 0.180 1.678; C -2.084 -0.816 0.722; C -1.082 -1.831 0.759; C -0.106 -1.444 1.734; H 0.028 0.380 3.037; H -2.311 1.089 1.883; H -2.953 -0.801 0.061; H -1.068 -2.744 0.158; H 0.788 -2.008 2.011; H -0.718 1.518 0.120; H 1.213 0.135 -1.274"}}, {"species": "WCpH2⁻", "spin": "triplet", "⟨S²⟩_in_ωB97M-V": 2.01, "spins_relaxed": ["singlet", "triplet", "quintet"], "electronic_energies_of_other_low_spins_over_this_one_eV": {"quintet": {"ωB97M-V": 0.17, "PBE0-D3(BJ)": 0.13, "r²SCAN-D4": 0.11, "B2GP-PLYP-D3(BJ)": 0.3}, "singlet": {"ωB97M-V": 0.22, "PBE0-D3(BJ)": 0.2, "r²SCAN-D4": 0.18, "B2GP-PLYP-D3(BJ)": 0.19, "note": "This is a mixture of spins (⟨S²⟩ is 0.79 in ωB97M-V), so the pure singlet's gap may differ much."}}, "starts_relaxed": {"by the learned potential": 66, "by DFT": 6}, "in_ωB97X-D3(BJ)": {"parts": [{"part": "W", "count": 1, "Hirshfeld_charge_e": -0.05, "Hirshfeld_spin": 1.67}, {"part": "Cp", "count": 1, "distances_Å": {"W–C": [2.24, 2.242, 2.244, 2.363, 2.365]}, "Hirshfeld_charge_e": -0.5, "Hirshfeld_spin": 0.26}, {"part": "H", "count": 1, "distances_Å": {"W–H": 1.817}, "Hirshfeld_charge_e": -0.22, "Hirshfeld_spin": 0.03}, {"part": "H", "count": 1, "distances_Å": {"W–H": 1.845}, "Hirshfeld_charge_e": -0.23, "Hirshfeld_spin": 0.04}], "angles_degrees": {"Cp–W–H": [129, 132], "H–W–H": [98]}, "zero_point_energy_eV": 2.61, "atoms_Å": "W 0.000 0.000 0.000; C -1.298 -0.690 1.694; C -1.666 -1.420 0.495; C -0.561 -2.290 0.176; C 0.493 -2.043 1.081; C 0.086 -1.007 1.999; H -1.936 0.000 2.247; H -2.655 -1.464 0.038; H -0.516 -2.961 -0.684; H 1.486 -2.493 1.038; H 0.647 -0.690 2.879; H -0.427 1.766 0.007; H 1.210 0.020 -1.393"}}], "notes_on_the_results": {"doubts": ["ωB97M-V is 0.35 eV from CCSD(T) for e⁻ + WCpH2 → WCpH⁻ + H, so the main value is unsure.", "The methods disagree on the spin of WCpH2: the doublet is lower in B2GP-PLYP-D3(BJ), by up to 0.05 eV. The relaxed WCpH2 is taken as the quartet in every method."]}, "run_times": ["ωB97X-D3(BJ) relaxations of a neutral species, with its vibrations, and its single points in four functionals and with spin–orbit coupling, and its ions at that structure, its Hartree–Fock orbitals and its dipole in small fields, in PySCF, 2 runs (12 to 13 atoms): 1,138 to 2,011 s each on 8 vCPUs (AMD EPYC).", "CCSD(T) in a quadruple-zeta basis, in PySCF, 12 runs (12 to 13 atoms): 1,679 to 4,390 s each on 16 vCPUs (AMD EPYC, Intel Xeon).", "search over the ions' shapes, conformers and spins, with the learned potential OrbMol-v2, 4 runs (3 to 13 atoms): 19 to 134 s each on 4 vCPUs (AMD EPYC, Intel Xeon).", "ωB97X-D3(BJ) relaxations of a cation, with its vibrations, and its single points in four functionals and with spin–orbit coupling, in PySCF, 2 runs (12 to 13 atoms): 1,177 to 1,275 s each on 8 vCPUs (AMD EPYC).", "ωB97X-D3(BJ) relaxations of an anion, with its vibrations, and its single points in four functionals and with spin–orbit coupling, in PySCF, 2 runs (12 to 13 atoms): 1,800 to 2,818 s each on 8 vCPUs (AMD EPYC).", "search over shapes, conformers and spins, with the learned potential OrbMol-v2, 2 runs (3 to 12 atoms): 12 to 57 s each on 4 vCPUs (AMD EPYC, Intel Xeon).", "ωB97X-D3(BJ) relaxations of a neutral species, with its vibrations, and its single points in four functionals and with spin–orbit coupling, and its ions at that structure, its Hartree–Fock orbitals and its dipole in small fields, in PySCF, 3 runs (1 to 10 atoms): 6 to 519 s each on 4 vCPUs (AMD EPYC).", "CCSD(T) in a quadruple-zeta basis, in PySCF, 6 runs (1 to 3 atoms): 4 to 121 s each on 4 vCPUs (AMD EPYC, Intel Xeon).", "ωB97X-D3(BJ) relaxations of a cation, with its vibrations, and its single points in four functionals and with spin–orbit coupling, in PySCF, 3 runs (1 to 10 atoms): 4 to 537 s each on 4 vCPUs (AMD EPYC).", "ωB97X-D3(BJ) relaxations of an anion, with its vibrations, and its single points in four functionals and with spin–orbit coupling, in PySCF, 3 runs (1 to 10 atoms): 4 to 441 s each on 4 vCPUs (AMD EPYC).", "CCSD(T) in a quadruple-zeta basis, in PySCF, 3 runs (10 atoms): 145 to 487 s each on 8 vCPUs (AMD EPYC, Intel Xeon)."]}